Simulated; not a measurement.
{"formula": "SrRuRhGe2", "space_group": "I-4m2", "property": "relaxed structure and formation energy", "method": {"name": "r²SCAN", "program": "dft", "known_error": "On alloys and other crystals with few anions or none in our tests, it missed measured formation enthalpies by 0.05 eV per atom and volumes by 1.5% on average. Its competing phases and elements may have used any of our builds. Put on one zero, their energies agreed within 0.13 meV per atom in nine of ten, but about one magnetic run in fifty ended in another state."}, "notes": ["A learned potential took the relaxation's first steps, and DFT finished it. No distortion of lower symmetry was looked for, except any that an order of spins or orbitals brings, so the crystal may be unstable against one.", "The hull is built from a list of measured and predicted phases of these elements, in the same method. Most of those were relaxed by a learned potential and then loosely by DFT, which in a few left the potential's cell as it was.", "In our tests the cohesive energies of 22 transition metals missed by 0.4 eV per atom on average, and a compound carries its elements' errors in proportion.", "The states at the Fermi level are averaged over about 0.1 eV.", "The formation energy is relative to fcc Sr (ferromagnetic in r²SCAN, unlike the real metal; the moments lower that metal by about 8 meV per Sr atom), hcp Ru, fcc Rh and diamond Ge.", "Our list of phases has no other structure of this formula, so none was compared."], "structure": {"cell": {"a": 4.256, "c": 10.57}, "sites": [["Sr", "2a", 0, 0, 0], ["Ru", "2c", 0, 0.5, 0.25], ["Rh", "2d", 0, 0.5, 0.75], ["Ge", "4e", 0, 0, 0.3621]], "relaxed_in": "r²SCAN", "before_relaxation": {"source": "a calculated one from the Open Quantum Materials Database", "space_group": "I-4m2", "cell": {"a": 4.285, "c": 10.567}, "sites": [["Sr", "2a", 0, 0, 0], ["Ru", "2c", 0, 0.5, 0.25], ["Rh", "2d", 0, 0.5, 0.75], ["Ge", "4e", 0, 0, 0.3646]]}}, "values": {"formation_energy_eV_per_atom": -0.719, "energy_above_hull_meV_per_atom": 0, "cohesive_energy_eV_per_atom": 4.98, "band_gap_eV": 0.0, "states_at_fermi_level_per_eV_per_atom": 0.42, "unenhanced_sommerfeld_coefficient_mJ_per_K2_per_mol_of_atoms": 0.99, "density_g_per_cm3": 7.58, "volume_Å3_per_atom": 19.15, "magnetic_order": "none", "dimensions_of_bonding": 3, "is_polar": false, "nearest_neighbours_Å": {"Rh–Ge": 2.44, "Ru–Ge": 2.44, "Sr–Ge": 3.34}, "neighbours": {"Sr": "8 Ge at 3.34 Å, 4 Ru at 3.39 Å and 4 Rh at 3.39 Å [2 more Ge at 3.83 Å]", "Ru": "4 Ge at 2.44 Å, 4 Rh at 3.01 Å and 4 Sr at 3.39 Å", "Rh": "4 Ge at 2.44 Å, 4 Ru at 3.01 Å and 4 Sr at 3.39 Å", "Ge": "2 Ru at 2.44 Å, 2 Rh at 2.44 Å, 1 Ge at 2.92 Å and 4 Sr at 3.34 Å [1 more Sr at 3.83 Å]"}, "lowest_mixture_of_other_formulas": [{"formula": "SrRh2Ge2", "space_group": "I4/mmm", "share_of_atoms": 0.5, "formation_energy_eV_per_atom": -0.85, "structure_is_from": "the Materials Project"}, {"formula": "SrRu2Ge2", "space_group": "Fddd", "share_of_atoms": 0.5, "formation_energy_eV_per_atom": -0.55, "structure_is_by_analogy": true}], "energy_above_that_mixture_meV_per_atom": -19}, "notes_on_the_results": {"notes": ["The relaxed crystal is itself among the listed phases, one from Alexandria.", "No lower state came from starting with parallel or opposed spins."]}, "run_times": {"relaxation_and_ground_state": ["The learned potential PET-MAD, first guess at the structure, which DFT may not use (5 atoms): 10 s on 4 vCPUs (AMD EPYC).", "r²SCAN single point, 10 runs: from 6 s (5 atoms, 400 k-points, light settings) to 36 s (10 atoms, 200 k-points, spin-polarised, light settings) on 4 vCPUs (AMD EPYC), summing to 2.4 min.", "r²SCAN single point (10 atoms, 256 k-points, spin-polarised, light settings): 18 s on 16 vCPUs (AMD EPYC).", "r²SCAN relaxation (5 atoms, 400 k-points, 6 steps): 19 s on 4 vCPUs (AMD EPYC).", "r²SCAN single point with band energies (5 atoms, 512 k-points, bands at 187 k-points): 21 s on 4 vCPUs (AMD EPYC).", "Together these used 18 vCPU-minutes."]}}